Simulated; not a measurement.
{"series": "Ir(cyclo[CH2CHCHCHCHCH])*, on the clean faces of conductors", "what_changes": "the face", "about": "These values are gathered from the members' own records, and the series may have further members that aren't given here. A pair of members is compared in the methods that have both. The methods disagree on it if two put it in opposite orders, each by more than any stated margin, and it's otherwise too close to tell if one is within that margin. Signs are counted likewise. A percentage is null where the mean size is within the margin. Agreement between methods doesn't show that they're right.", "quantities": [{"quantity": "the energy of Ir(solid) + 6 CH4(g) → Ir(cyclo[CH2CHCHCHCHCH])* + 8.5 H2(g), in eV", "methods_and_checks": ["Plane-wave PAW DFT. rev-vdW-DF2 made the structures and vibrations, from starts that learned potentials proposed, and r²SCAN+rVV10, optB88-vdW and RPBE are single points on those structures. optB88-vdW is close kin to rev-vdW-DF2, so their agreement shows little, and RPBE has no dispersion, so it binds large fragments too weakly. A star marks what is adsorbed. Each fragment is alone in its cell on a clean face, where a film that grows is crowded and rough. Energies are electronic, with no zero-point energy unless they say so. Against 9 binding energies of H, O and small molecules on Ru, Rh and Ir, derived from measurements, the mean absolute error was 0.33 eV (29% of the mean size) in rev-vdW-DF2, 0.49 (43%) in r²SCAN+rVV10, 0.33 (29%) in optB88-vdW and 0.29 (25%) in RPBE. In rev-vdW-DF2, all of them were too strong. RPBE's error is mostly that of NH₃ and two alkanes, which it binds too weakly or not at all. In rev-vdW-DF2, 7 differences between them of over 0.2 eV (0.61 on average) were 25% off, and 100% had the right sign. So rev-vdW-DF2 missed our pass mark (0.2 eV and 25%, with differences under 50% off and 85% right in sign). Trends between faces are barely tested. No measured case had a halogen, a precursor or a large ligand, or was on Mo or a compound. In all 26 whole reactions that were checked against tabulated enthalpies (of metal halides, carbonyls and RuO₄), all four methods put the way from the gaseous precursor to the film too far uphill, by a mean 1.6 to 1.9 eV a molecule (47% to 57% of the mean size). Their spread doesn't show this error, and how it's shared among the steps is unknown."], "members": [{"member": "Ir(100)", "rev-vdW-DF2": 4.76, "r²SCAN+rVV10": 5.29, "optB88-vdW": 4.73, "RPBE": 6.33}, {"member": "Ir(111)", "rev-vdW-DF2": 5.77, "r²SCAN+rVV10": 6.39, "optB88-vdW": 5.72, "RPBE": 7.29}, {"member": "Ir(211)", "rev-vdW-DF2": 3.95, "r²SCAN+rVV10": 4.37, "optB88-vdW": 4.0, "RPBE": 6.05}], "agreement": {"margin": 0.05, "all methods but RPBE": {"on_each_member's_sign": {"agree": 3, "disagree": 0}, "on_each_pair's_order": {"agree": 3, "disagree": 0}}, "all methods": {"on_each_member's_sign": {"agree": 3, "disagree": 0}, "on_each_pair's_order": {"agree": 3, "disagree": 0}}, "r²SCAN+rVV10 against rev-vdW-DF2": {"on_each_member's_sign": {"agree": 3, "disagree": 0}, "on_each_pair's_order": {"agree": 3, "disagree": 0}, "mean_difference": 0.523, "mean_absolute_difference_as_percent_of_the_mean_size": 10.8, "mean_absolute_difference_in_changes_between_members_as_percent_of_their_mean_size": 11.0}, "optB88-vdW against rev-vdW-DF2": {"on_each_member's_sign": {"agree": 3, "disagree": 0}, "on_each_pair's_order": {"agree": 3, "disagree": 0}, "mean_difference": -0.01, "mean_absolute_difference_as_percent_of_the_mean_size": 0.9, "mean_absolute_difference_in_changes_between_members_as_percent_of_their_mean_size": 5.5}, "RPBE against rev-vdW-DF2": {"on_each_member's_sign": {"agree": 3, "disagree": 0}, "on_each_pair's_order": {"agree": 3, "disagree": 0}, "mean_difference": 1.73, "mean_absolute_difference_as_percent_of_the_mean_size": 35.8, "mean_absolute_difference_in_changes_between_members_as_percent_of_their_mean_size": 31.9}}}]}